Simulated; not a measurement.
{"formula": "Sc4C2BiP", "space_group": "P-6m2", "property": "orbital make-up of the electronic states", "method": {"name": "r²SCAN, with Löwdin's projections of the states", "program": "our DFT code", "known_error": "In our tests on 61 crystals, our DFT code and VASP agreed within 0.05 eV on a centre and 1 point on a share nine times in ten, but another choice of orbitals often changes a share by 10 to 60% of itself, and typically moves a centre by 0.1 eV, or by 0.3 for an early metal's d and 0.7 for a metal's p."}, "notes": ["Our DFT code projects the states on free atoms' orbitals, made orthogonal by Löwdin's method, and our own script averages over energy, so counts and shares are approximate.", "A shell's centre is the mean energy of the middle 80% of its filled states, over all its element's atoms, and its marks are the means around their 10% and 90% points. Its count includes its share of the bonds, so a formally empty shell has one too.", "Energies are from the Fermi level, and states are counted down to −17 eV. A shell may have gaps between its marks, so its centre is a mean and needn't be a level. Weight in a distant band can pull a mark far out, and the centre too.", "Densities of states are of both spins, and are converged to about 5%, except beside narrow peaks and in dips. Those at the Fermi level are averaged over about 0.1 eV, so beside a steep edge they take in its tail.", "The rest of the states lies in shells that aren't named, such as most elements' outer s, or in no orbital, as between the atoms. Most metals' empty p shells aren't projected on, so their neighbours' counts and shares take in part of that weight.", "The d shell of Sc is wide enough to take in part of the neighbours' states, so its weight in the filled states and at the Fermi level can be too high.", "These states are calculated without spin–orbit coupling, which would split Bi 6p."], "structure": {"cell": {"a": 3.444, "c": 13.557}, "sites": [["Sc", "2g", 0, 0, 0.3689], ["Sc", "2h", "1/3", "2/3", 0.1898], ["C", "2i", "2/3", "1/3", 0.2697], ["Bi", "1a", 0, 0, 0], ["P", "1d", "1/3", "2/3", 0.5]], "relaxed_in": "r²SCAN", "starting_structure": "a calculated one from the Open Quantum Materials Database"}, "values": {"filled_shells": {"Sc 3d": {"electrons_per_atom": 1.7, "centre_eV": null, "lower_mark_eV": null, "upper_mark_eV": -1.0}, "C 2p": {"electrons_per_atom": 3.5, "centre_eV": -1.85, "lower_mark_eV": -3.3, "upper_mark_eV": -1.2}, "Bi 6s": {"electrons_per_atom": 1.8, "centre_eV": -11.11, "lower_mark_eV": -12.7, "upper_mark_eV": -7.4}, "Bi 6p": {"electrons_per_atom": 3.5, "centre_eV": -2.9, "lower_mark_eV": null, "upper_mark_eV": -0.9}, "P 3p": {"electrons_per_atom": 4.0, "centre_eV": -2.36, "lower_mark_eV": -4.0, "upper_mark_eV": -0.6}}, "states_at_the_fermi_level_per_eV_per_atom": 0.16, "mean_states_per_eV_per_atom_in_ranges_from_the_fermi_level": {"−1.5 to 0 eV": 0.56, "−0.3 to 0 eV": 0.19, "0 to 0.3 eV": 0.2, "0 to 1.5 eV": 0.38}, "shares_at_the_fermi_level_percent": {"Sc 3d": 33, "P 3p": 31, "Bi 6p": 26, "C 2p": 5, "Bi 6s": 1, "the rest": 3}, "states_at_the_fermi_level_per_eV_per_atom_of_its_element": {"Sc 3d": 0.1, "C 2p": 0.034, "Bi 6s": 0.017, "Bi 6p": 0.32, "P 3p": 0.39}}, "ground_state": {"method": "r²SCAN", "program": "our DFT code", "energy_above_hull_meV_per_atom": 50, "magnetic_order": "none"}, "notes_on_the_results": {"notes": ["Part of Sc 3d lies far down, among the s bands, which pull its lower mark down to −7.8 eV, and can pull its centre too, which comes out at −2.36 eV, so neither is given as a value.", "Part of Bi 6p lies far down, among the s bands, which pull its lower mark down to −5.5 eV, so that isn't given as a value.", "Within 1.5 eV of the Fermi level the density of states, per eV and atom and averaged over about 0.1 eV, is highest (2.11) at the lower end of that range. Within 1.5 eV of the Fermi level it is lowest (0.16) at the Fermi level."]}, "run_times": {"this_property": ["Our DFT code, r²SCAN single point with density of states (8 atoms, 432 k-points, 2,420-point k-mesh for the density of states): 41 s on 4 vCPUs (AMD EPYC)."]}}